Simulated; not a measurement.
{"formula": "La3ZnAl", "space_group": "Cmcm", "property": "orbital make-up of the electronic states", "method": {"name": "r²SCAN, with Löwdin's projections of the states", "program": "our DFT code", "known_error": "In our tests on 61 crystals, our DFT code and VASP agreed within 0.05 eV on a centre and 1 point on a share nine times in ten, but another choice of orbitals often changes a share by 10 to 60% of itself, and typically moves a centre by 0.1 eV, or by 0.3 for an early metal's d and 0.7 for a metal's p."}, "notes": ["Our DFT code projects the states on free atoms' orbitals, made orthogonal by Löwdin's method, and our own script averages over energy, so counts and shares are approximate.", "A shell's centre is the mean energy of the middle 80% of its filled states, over all its element's atoms, and its marks are the means around their 10% and 90% points. Its count includes its share of the bonds, so a formally empty shell has one too.", "In our tests against measurement (in arXiv:1505.05245 and arXiv:2007.11150), r²SCAN put the d states of Zn and Cd 1.6 to 3.2 eV too high.", "Energies are from the Fermi level, and states are counted down to −12 eV, or −17 for La 5d, Zn 3d and Al 3p. A shell may have gaps between its marks, so its centre is a mean and needn't be a level. Weight in a distant band can pull a mark far out, and the centre too.", "Densities of states are of both spins, and are converged to about 5%, except beside narrow peaks and in dips. Those at the Fermi level are averaged over about 0.1 eV, so beside a steep edge they take in its tail.", "The rest of the states lies in shells that aren't named, such as most elements' outer s, or in no orbital, as between the atoms. Most metals' empty p shells aren't projected on, so their neighbours' counts and shares take in part of that weight.", "The d shell of La is wide enough to take in part of the neighbours' states, so its weight in the filled states and at the Fermi level can be too high.", "The f shell of La is empty in the free atom, so its count is mixed in from other states, and its weight in the filled states and at the Fermi level depends much on the projection.", "The remaining notes are on the crystal's structure and ground state.", "r²SCAN can give a metal moments that are too large, or that the real one lacks, and can choose the wrong order."], "caution": "The crystal's structure or ground state is in some doubt; see the notes after the results.", "structure": {"cell": {"a": 5.465, "b": 19.682, "c": 5.46}, "sites": [["La", "4c", 0, 0.0655, 0.25], ["La", "4c", 0, 0.2491, 0.25], ["La", "4c", 0, 0.4319, 0.25], ["Zn", "4c", 0, 0.655, 0.25], ["Al", "4c", 0, 0.8438, 0.25]], "relaxed_in": "r²SCAN", "starting_structure": "a calculated one from the Alexandria database"}, "values": {"filled_shells": {"La 5d": {"electrons_per_atom": 2.4, "centre_eV": -1.42, "lower_mark_eV": -4.2, "upper_mark_eV": -0.3}, "La 4f": {"electrons_per_atom": 0.1, "centre_eV": -0.83, "lower_mark_eV": -2.8, "upper_mark_eV": -0.1}, "Zn 3d": {"electrons_per_atom": 9.9, "centre_eV": -7.2, "lower_mark_eV": -7.2, "upper_mark_eV": -7.2}, "Al 3p": {"electrons_per_atom": 2.1, "centre_eV": -1.39, "lower_mark_eV": -2.9, "upper_mark_eV": -0.4}}, "states_at_the_fermi_level_per_eV_per_atom": 0.68, "mean_states_per_eV_per_atom_in_ranges_from_the_fermi_level": {"−1.5 to 0 eV": 0.92, "−0.3 to 0 eV": 0.85, "0 to 0.3 eV": 0.73, "0 to 1.5 eV": 1.2}, "shares_at_the_fermi_level_percent": {"La 5d": 64, "Al 3p": 11, "La 4f": 9, "the rest": 16}, "states_at_the_fermi_level_per_eV_per_atom_of_its_element": {"La 5d": 0.72, "La 4f": 0.1, "Zn 3d": 0.009, "Al 3p": 0.38}}, "ground_state": {"method": "r²SCAN", "program": "our DFT code", "energy_above_hull_meV_per_atom": 43, "magnetic_order": "ferromagnetic", "kind_of_order_is_decided_in_this_method": false}, "notes_on_the_results": {"notes": ["Within 1.5 eV of the Fermi level the density of states, per eV and atom and averaged over about 0.1 eV, is highest (1.98) at the upper end of that range. Within 1.5 eV of the Fermi level it is lowest (0.63) at −0.70 eV.", "The remaining notes are on the crystal's structure and ground state.", "The magnetic order is undecided, since a rougher run with opposed spins, which are slight within the atomic spheres, ended near or below parallel spins and wasn't followed up."]}, "run_times": {"this_property": ["Our DFT code, r²SCAN single point with density of states (10 atoms, 7×7×7 k-mesh, 2,028-point k-mesh for the density of states, spin-polarised): 1.8 min on 16 vCPUs (AMD EPYC)."]}}